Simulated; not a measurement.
{"material": "amorphous B₅₈Ca₃₇Al₅ oxynitride with 44% N", "nominal_atomic_percent": {"Al": 2.41, "B": 27.91, "Ca": 17.81, "N": 22.82, "O": 29.05}, "how_its_cells_were_made": "The learned potential PET-MAD-S 1.6 cooled 6 melts of about 101 atoms (starting temperature 2700 to 3100 K) at 75 to 85 K/ps, with its pressure corrected to DFT's, to 45% of their starting temperature, and then to 300 K in a few ps. VASP, in r²SCAN+rVV10 without spin, then relaxed each glass's atoms and volume at 0 K. Springs kept the hot anions from pairing. So fast a quench leaves more disorder than a real glass has, and the composition may really crystallise or unmix.", "caution": "Some of these results are doubtful; see the notes after them.", "cell": "Number 4 of 6. One cell's values scatter about the glass's.", "atoms_in_the_cell": {"Al": 3, "B": 28, "Ca": 18, "N": 23, "O": 30}, "structure": {"method": "A learned potential's quench, last relaxed in r²SCAN+rVV10 by our DFT code.", "cubic_cell_side_angstrom": 10.79, "positions_angstrom": {"Al": [[5.47, 9.27, 0.19], [3.74, 2.47, 5.24], [1.23, 7.86, 4.57]], "B": [[0.37, 6.78, 2.25], [6.87, 10.41, 2.07], [4.65, 10.65, 8.46], [1.96, 10.3, 3.08], [9.07, 0.34, 8.23], [1.25, 7.69, 7.69], [6.79, 7.8, 9.19], [10.01, 2.81, 4.98], [0.2, 5.57, 8.23], [5.08, 6.39, 2.16], [6.21, 6.26, 6.26], [9.1, 6.44, 9.59], [4.13, 7.07, 4.63], [7.38, 5.25, 7.33], [2.54, 9.08, 7.97], [9.26, 8.53, 4.54], [9.6, 4.07, 1.87], [6.73, 2.97, 0.84], [5.28, 2.05, 7.03], [8.47, 3.6, 6.68], [2.91, 10.13, 1.14], [4.34, 8.71, 2.76], [4.78, 4.85, 8.07], [1.07, 2.97, 0.75], [1.93, 1.8, 6.67], [0.44, 6.05, 10.76], [5.33, 0.08, 3.75], [7.2, 4.98, 2.25]], "Ca": [[4.48, 7.5, 7.73], [6.87, 1.47, 9.4], [1.91, 4.94, 6.11], [6.67, 8.01, 4.1], [3.34, 10.06, 5.48], [8.86, 8.18, 7.2], [0.06, 10.57, 5.95], [4.33, 2.15, 2.18], [2.64, 7.62, 0.14], [0.67, 0.28, 9.53], [1.23, 2.22, 3.39], [7.84, 1.0, 5.1], [2.61, 5.09, 2.37], [9.69, 3.27, 9.6], [2.54, 3.76, 9.18], [6.09, 5.28, 10.43], [8.39, 7.53, 1.37], [9.44, 5.58, 4.57]], "N": [[4.83, 9.54, 3.79], [7.67, 6.18, 6.2], [0.37, 6.66, 7.33], [0.84, 6.44, 3.44], [7.96, 7.04, 9.67], [8.64, 4.89, 2.35], [1.45, 9.56, 4.01], [5.18, 1.01, 7.77], [5.97, 5.58, 7.62], [6.51, 6.23, 2.31], [4.03, 9.16, 1.38], [5.22, 6.85, 5.48], [2.55, 0.33, 2.2], [8.71, 3.24, 5.44], [4.26, 7.23, 3.13], [2.23, 7.9, 8.72], [10.66, 3.4, 1.47], [10.78, 7.0, 0.98], [10.3, 5.82, 9.6], [3.65, 9.88, 7.79], [8.12, 4.13, 7.86], [6.56, 0.46, 3.09], [7.04, 9.49, 1.14]], "O": [[0.97, 2.44, 10.3], [2.76, 2.9, 6.84], [8.87, 7.78, 3.48], [0.6, 4.32, 8.02], [9.88, 10.02, 8.04], [9.21, 1.04, 9.43], [2.21, 1.26, 5.39], [0.23, 3.74, 4.83], [7.62, 3.42, 10.71], [6.42, 3.81, 1.95], [10.37, 8.16, 5.28], [3.22, 3.53, 3.97], [6.75, 8.45, 8.04], [5.21, 10.44, 9.71], [4.36, 5.88, 1.11], [3.56, 5.35, 7.69], [2.15, 9.95, 0.05], [10.14, 1.5, 4.58], [1.05, 1.26, 7.5], [5.9, 1.93, 0.62], [5.31, 2.96, 6.12], [1.66, 5.5, 10.75], [4.87, 3.95, 9.1], [8.18, 0.78, 7.3], [8.45, 9.47, 5.11], [2.85, 7.29, 5.19], [5.66, 7.7, 10.03], [4.64, 1.09, 4.42], [2.29, 3.09, 1.38], [1.51, 8.95, 6.89]]}}, "density": {"method": "The volume that VASP's r²SCAN+rVV10 gave after the learned potential's quench.", "known_error": "It was 4% from the measured density (root mean square) in 45 oxide glasses and dense films.", "g_per_cm3": 2.52}, "thermal_conductivity": {"method": "Calculated by the harmonic theory of Allen and Feldman, in r²SCAN+rVV10 without spin, by our plane-wave PAW DFT code. That relaxed the cell's atoms again at its volume, to 0.003 eV/Å, and found its force constants by perturbation theory, at 500 eV and Γ. They were interpolated to 4×4×4 wavevectors, with the long-ranged forces of the Born charges. A mode's diffusivity sums its couplings to the others by the heat flux, and we gave that sum's delta function a Gaussian's standard deviation of 1.4 meV, which is four spacings of the lower half of the modes. The modes have Bose–Einstein statistics, and the structure is frozen at every temperature. Anharmonicity, the long free paths of sound waves, any electrons' heat and a film's interfaces are left out.", "known_error": "It usually reads low, and it failed its check on films. For about 55 bulk oxide glasses at room temperature, it gave a median 0.8 of the measured value, and 0.65 to 1.1 for eight in ten. About a quarter of those were measured as diffusivities, which we multiplied by our own heat capacities. For 19 oxide and nitride films the median was 0.8 too, but that range was 0.5 to 1.6, and it predicted the changes between one laboratory's films no better than assuming none. In–Zn and In–Ga–Zn oxides read 0.45 to 0.75, and no oxide of Hf or Zr could be checked. Other temperatures are nearly unchecked, and the cold values can be much lower still, as Si₃N₄'s was at 100 K.", "at_300_k_w_per_m_k": 0.709, "along_x_y_and_z_at_300_k_w_per_m_k": [0.741, 0.628, 0.758], "by_temperature_w_per_m_k": {"100 K": 0.422, "150 K": 0.551, "200 K": 0.627, "250 K": 0.675, "300 K": 0.709, "400 K": 0.753, "500 K": 0.781, "600 K": 0.8}}, "dielectric_response": {"method": "Perturbation theory in r²SCAN+rVV10 by our DFT code, on a shifted 2×2×2 mesh, with the ions' part from the harmonic modes at Γ. One soft mode can dominate that part in a cell.", "known_error": "These weren't themselves checked against measurements. In 356 oxide cells both constants were a median 2% above those of a method in VASP, whose static constant erred by about 25% against measured oxides. That one was 1.6 to 1.8 times too high for five of nine films with much La or Zr, and only 0.4 to 0.6 of the four highest measured constants, those of Nb₂O₅, SrTa₂O₆, LaLuO₃ and a bismuth borate.", "electronic_dielectric_constant": 3.15, "static_dielectric_constant": 9.34, "mean_born_charges_e": {"Al": 2.85, "B": 1.89, "Ca": 2.36, "N": -2.1, "O": -1.86}}, "notes_on_the_results": {"caution": ["In this cell, as last relaxed in r²SCAN+rVV10 by our DFT code, boron has only two neighbours within 2 Å at 7 of 28 sites. The learned potential's fast quench often leaves such atoms, which a real glass needn't have. In r²SCAN+rVV10, cells with them typically have a harmonic mode at 1,800 to 2,100 cm⁻¹, which cells without them lack."]}, "run_times": ["r²SCAN+rVV10 relaxation, perturbation theory with a field and Allen–Feldman sums in our DFT code (102 atoms): 427 s on 16 vCPUs (AMD EPYC)."]}